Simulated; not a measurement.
{"formula": "Ti5Ga4", "space_group": "P6_3/mcm", "property": "pair of antisites", "of": {"defect": "Ga and Ti on each other's sites", "charge": 0}, "method": {"name": "r²SCAN supercell, relaxed in a fixed cell", "program": "dft", "known_error": "It wasn't checked against measurement; in our tests larger cells changed it by up to 0.52 eV, and may change it by more where the two atoms aren't neighbours or leave their sites."}, "notes": ["Two nearby atoms of unlike elements, from among Ga and Ti, were exchanged in a ferromagnetic supercell of 54 atoms that repeats every 9.5 Å, and all atoms were relaxed in the fixed cell.", "An element's sites are numbered in the order in which the structure lists them.", "The remaining notes are on the crystal's structure and ground state.", "r²SCAN can give a metal moments that are too large, or that the real one lacks, and can choose the wrong order."], "caution": "The crystal's structure or ground state is in some doubt; see the notes after the results.", "structure": {"cell": {"a": 7.831, "c": 5.423}, "sites": [["Ti", "4d", "1/3", "2/3", 0], ["Ti", "6g", 0.2807, 0, 0.25], ["Ga", "2b", 0, 0, 0], ["Ga", "6g", 0.6196, 0, 0.25]], "relaxed_in": "r²SCAN", "starting_structure": "a measured one from the Crystallography Open Database"}, "values": {"energy_to_exchange_two_nearby_atoms_eV": 1.5}, "ground_state": {"method": "r²SCAN", "program": "dft", "energy_above_hull_meV_per_atom": 18, "magnetic_order": "ferromagnetic", "kind_of_order_is_decided_in_this_method": false}, "notes_on_the_results": {"notes": ["The cheapest pair is Ga1–Ti1 (4.52 Å), whose exchange takes 1.50 eV.", "The mean distance to the atoms that were nearest to each site goes from 2.61 to 2.72 Å with Ti on Ga1's site (6 Ti and 2 Ga) and from 2.78 to 2.84 Å with Ga on Ti1's site (2 Ti and 6 Ga, which end at 2.72 to 2.93 Å).", "The exchanged atoms' moments: Ti +1.0 μB, against +0.7 on its own site. Each is counted in a sphere whose size follows the atom's shortest bond, so part of a change can come from that. It changes the crystal's net moment by −2.65 μB.", "A learned potential (PET-OMat) gave DFT its first guesses, and found no other low minimum by pushing the atoms around this pair, leaving aside any in which it goes back. Also relaxed: Ga1–Ti2 (2.58 Å), 0.02 eV higher; Ga2–Ti1 (2.80 Å), 0.08 eV higher; Ga2–Ti2 (2.68 Å) from a pushed guess, 0.30 eV higher; Ga2–Ti2 (2.68 Å) from its first guess, 0.34 eV higher; Ga2–Ti2 (2.82 Å), 0.73 eV higher; Ga2–Ti2 (2.65 Å), 0.87 eV higher. Part of that comparison is only on the relaxation's coarser k-points.", "The remaining notes are on the crystal's structure and ground state.", "The magnetic order is undecided, since the lowest states are too close to rank with confidence."]}, "run_times": {"this_property": ["The learned potential PET-OMat, relaxations of a supercell with an antisite pair (54 atoms, 6 defect positions): 48 s on 16 vCPUs (AMD EPYC).", "r²SCAN relaxation in a fixed cell, 8 runs (54 atoms, 3×3×3 k-mesh, spin-polarised): from 2.5 min (4 steps) to 5.0 min (7 steps) on 16 vCPUs (AMD EPYC), summing to 28 min.", "r²SCAN single point, 14 runs (spin-polarised): from 36 s (18 atoms, 588 k-points) to 14 min (54 atoms, 196 k-points) on 16 vCPUs (AMD EPYC), summing to 50 min.", "r²SCAN single point (18 atoms, 81 k-points, spin-polarised): 28 s on 4 vCPUs (AMD EPYC).", "Together these used 21 vCPU-hours.", "Its runs, timed or not, include those on the perfect crystal."]}}